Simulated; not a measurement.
{"material": "amorphous La₆₀Al₂₁Zr₁₀Ta₉ oxide", "family": "amorphous high-κ oxides", "design": {"base": "La", "second": "Zr", "second_percent": 10, "third": "Al", "third_percent": 21, "fourth": "Ta", "fourth_percent": 9, "nitrogen": 0}, "nominal_atomic_percent": {"Al": 7.95, "La": 22.73, "O": 62.12, "Ta": 3.41, "Zr": 3.79}, "method": "One cell of this glass, which learned potentials quenched from the melt and DFT then relaxed. One cell's values scatter about the glass's. Springs kept the hot anions from pairing. So fast a quench leaves more disorder than a real glass has, and the composition may really crystallise or unmix. VASP then calculated the cells in r²SCAN+rVV10 at one k-point, without spin. A cell counts as relaxed if no force is over 0.15 eV/Å. A learned potential proposes how the ions follow a strain or a field, and directions in which it slides are pinned. That can leave one cell's modulus a fifth too high. The moduli are Voigt's averages, an upper bound. Neighbours are counted within 1.32 times the cation's usual distance to its three nearest anions, and their means are over the cations. The mean bond length averages each kind of bond's median. The formation energy is from the elements' crystals and molecules, whose runs had their own cutoff and k-meshes, with no correction. The electrons' responses are plain r²SCAN's. The spectrum is of independent electrons on a finer mesh, with the empty bands raised by HSE06's shift. Tauc's line is fitted where α is 30,000 to 200,000 per cm, and no gap is given where it ends well below the cells' lowest transitions. The index is at 633 nm, from ε∞ in a finite field, with that spectrum's dispersion.", "check_against_measurements": {"summary": "Against measurements on dense films and bulk glasses of oxides and oxynitrides, this method's mean error, and its root-mean-square error in a change, were: density 1% low and 5% (45 cases); Young's modulus 18% low and 21% (29 cases); index 1% high and 3% (34 cases); dielectric constant κ 3% low and 37% (76 cases); Tauc gap 13% low and 23% (31 cases, and 1 with no value). Over amorphous materials of all sorts, they were 1% high and 2% for 50 bond lengths, and 1% high and 13% for 53 coordination numbers. No formation energy or thermal conductivity was compared.", "properties": {"density": {"bar": "met", "least_change_taken_as_resolved": "12%"}, "Young's modulus": {"bar": "missed, with an error in a change of 21% (23% among films), against a bar of 11% and 64% for predicting no change", "least_change_taken_as_resolved": "26%"}, "refractive index": {"bar": "missed, with an error in a change of 4.1% among films, against a bar of 3.5% and 19% for predicting no change", "least_change_taken_as_resolved": "7%"}, "dielectric constant κ": {"bar": "missed, with an error in a change of 37% (45% among films), against a bar of 15% and 90% for predicting no change", "least_change_taken_as_resolved": "57%"}, "Tauc gap": {"bar": "missed, with an error in a change of 23%, against a bar of 9% and 39% for predicting no change", "least_change_taken_as_resolved": "26%"}, "mean bond length": {"bar": "missed, with an error in a change of 2.7% among films, against a bar of 2% and 22% for predicting no change", "least_change_taken_as_resolved": "4%"}, "mean coordination number": {"bar": "missed, with an error in a change of 13% (15% among films), against a bar of 10% and 69% for predicting no change", "least_change_taken_as_resolved": "17%"}}}, "known_limit": "In the comparison with measurements, five of nine films with much La or Zr had a calculated κ of 1.6 to 1.8 times the measured one, though two of LaLuO₃ had a third too little. So a rise in κ that comes from adding either may not be real.", "atoms_in_the_cell": {"Al": 8, "La": 23, "O": 62, "Ta": 3, "Zr": 4}, "density_g_per_cm3": 5.883, "youngs_modulus_gpa": 85.484, "mean_coordination": 6.184, "mean_bond_length_angstrom": 2.313, "formation_energy_ev_per_atom": -3.586, "static_dielectric_constant": 22.052, "refractive_index": 2.011, "tauc_gap_ev": 5.248, "bulk_modulus_gpa": 83.384, "shear_modulus_gpa": 32.158, "electronic_dielectric_constant": 3.925, "hse06_gap_between_levels_at_gamma_ev": 5.085, "failures": [], "structure_from_the_learned_potential": {"cubic_cell_side_angstrom": 11.479, "positions_angstrom": {"Al": [[1.485, 8.232, 8.659], [8.975, 5.173, 0.662], [0.563, 4.269, 0.039], [7.299, 6.213, 3.157], [5.378, 3.848, 4.699], [0.832, 4.322, 8.258], [1.667, 0.165, 2.287], [2.939, 5.712, 9.948]], "La": [[3.94, 10.095, 7.317], [7.242, 0.753, 5.87], [1.628, 3.412, 4.419], [4.109, 0.588, 4.211], [7.944, 5.085, 6.114], [0.662, 7.423, 0.399], [1.937, 8.747, 4.095], [10.41, 10.274, 1.029], [9.561, 8.861, 4.263], [6.92, 2.827, 2.219], [7.359, 8.025, 0.446], [3.586, 9.687, 0.527], [4.055, 2.501, 7.815], [10.164, 9.932, 8.919], [9.607, 6.319, 9.266], [5.631, 8.677, 3.979], [3.729, 6.162, 6.334], [5.95, 4.944, 10.001], [10.92, 5.518, 3.075], [9.895, 2.263, 7.782], [7.037, 11.124, 1.721], [3.718, 5.9, 2.103], [1.213, 0.842, 10.088]], "O": [[7.383, 6.04, 8.181], [11.227, 8.153, 2.491], [1.176, 6.082, 4.524], [0.023, 2.629, 11.467], [9.161, 3.162, 9.783], [5.08, 0.699, 6.703], [11.396, 7.512, 8.208], [7.929, 5.882, 10.982], [2.474, 8.072, 7.201], [1.348, 5.112, 1.39], [1.344, 4.783, 9.953], [1.743, 10.828, 5.712], [3.917, 5.036, 8.645], [7.608, 7.311, 4.484], [5.745, 2.179, 9.479], [1.41, 11.109, 0.633], [7.834, 10.138, 10.8], [8.819, 3.557, 1.175], [6.378, 10.973, 3.97], [9.973, 6.038, 5.232], [8.293, 0.407, 8.227], [9.254, 11.423, 4.767], [2.964, 10.508, 2.691], [5.988, 7.583, 9.913], [9.295, 0.942, 1.968], [5.473, 4.316, 6.36], [3.81, 7.259, 4.187], [6.789, 4.682, 3.869], [0.109, 11.182, 3.039], [2.702, 2.04, 5.907], [4.074, 9.861, 5.13], [2.645, 0.514, 8.136], [0.939, 2.599, 8.177], [8.551, 9.355, 2.162], [6.19, 9.917, 8.388], [8.726, 6.122, 2.133], [7.415, 1.29, 11.391], [5.132, 1.209, 1.651], [8.382, 2.854, 6.156], [10.148, 8.365, 10.903], [11.43, 8.419, 5.48], [3.847, 4.323, 4.037], [5.058, 11.374, 10.724], [10.651, 4.834, 7.774], [3.216, 2.153, 10.74], [5.587, 9.348, 1.491], [6.025, 6.763, 2.142], [0.022, 1.746, 5.541], [10.852, 3.225, 3.442], [11.316, 0.242, 7.852], [4.055, 5.637, 11.27], [2.267, 7.339, 9.966], [10.314, 0.276, 10.625], [5.551, 7.79, 6.778], [1.644, 5.139, 6.942], [2.151, 1.648, 3.037], [2.581, 7.921, 1.598], [8.567, 8.356, 8.108], [1.083, 9.745, 9.458], [5.899, 2.236, 4.314], [5.678, 3.51, 0.446], [10.613, 5.419, 0.06]], "Ta": [[6.696, 8.039, 8.244], [1.29, 0.804, 6.697], [4.941, 1.806, 11.252]], "Zr": [[6.941, 0.014, 9.675], [10.421, 1.186, 3.749], [9.463, 2.041, 11.362], [0.134, 6.56, 6.265]]}}, "structure_relaxed_by_dft": {"cubic_cell_side_angstrom": 11.444, "positions_angstrom": {"Al": [[1.489, 8.223, 8.605], [8.959, 5.136, 0.679], [0.584, 4.239, 0.066], [7.283, 6.196, 3.162], [5.369, 3.821, 4.697], [0.822, 4.311, 8.253], [1.656, 0.127, 2.274], [2.94, 5.713, 9.896]], "La": [[3.927, 10.073, 7.314], [7.214, 0.75, 5.869], [1.622, 3.411, 4.361], [4.068, 0.58, 4.222], [7.916, 5.065, 6.109], [0.706, 7.39, 0.36], [1.924, 8.715, 4.097], [10.387, 10.214, 1.019], [9.525, 8.852, 4.259], [6.864, 2.838, 2.207], [7.346, 7.995, 0.451], [3.596, 9.677, 0.502], [4.027, 2.532, 7.815], [10.136, 9.904, 8.87], [9.575, 6.293, 9.264], [5.602, 8.646, 3.951], [3.708, 6.137, 6.288], [5.937, 4.916, 9.979], [10.896, 5.543, 3.061], [9.859, 2.245, 7.775], [7.047, 11.116, 1.765], [3.734, 5.849, 2.08], [1.214, 0.831, 10.059]], "O": [[7.377, 6.007, 8.175], [11.211, 8.097, 2.465], [1.189, 6.07, 4.534], [0.029, 2.607, 11.429], [9.13, 3.164, 9.769], [5.066, 0.698, 6.712], [11.365, 7.492, 8.202], [7.912, 5.837, 10.964], [2.439, 8.043, 7.124], [1.376, 5.069, 1.422], [1.33, 4.806, 9.939], [1.779, 10.837, 5.652], [3.905, 5.013, 8.606], [7.583, 7.308, 4.48], [5.704, 2.304, 9.48], [1.421, 11.022, 0.62], [7.816, 10.12, 10.785], [8.788, 3.524, 1.198], [6.355, 10.917, 3.991], [9.946, 6.018, 5.217], [8.256, 0.398, 8.198], [9.216, 11.391, 4.731], [2.968, 10.468, 2.69], [5.974, 7.558, 9.893], [9.296, 0.913, 1.921], [5.439, 4.283, 6.359], [3.792, 7.219, 4.155], [6.768, 4.666, 3.873], [0.107, 11.1, 3.029], [2.703, 2.073, 5.882], [4.066, 9.815, 5.14], [2.635, 0.519, 8.112], [0.951, 2.591, 8.167], [8.527, 9.312, 2.153], [6.171, 9.878, 8.364], [8.705, 6.094, 2.141], [7.343, 1.311, 11.363], [5.077, 1.17, 1.631], [8.353, 2.842, 6.15], [10.124, 8.33, 10.861], [11.377, 8.404, 5.48], [3.849, 4.285, 4.002], [4.979, 11.368, 10.592], [10.61, 4.821, 7.755], [3.167, 2.187, 10.718], [5.603, 9.347, 1.471], [6.015, 6.738, 2.127], [0.023, 1.764, 5.511], [10.811, 3.221, 3.413], [11.274, 0.238, 7.795], [4.038, 5.638, 11.223], [2.309, 7.353, 9.9], [10.281, 0.271, 10.572], [5.517, 7.743, 6.752], [1.639, 5.122, 6.945], [2.092, 1.629, 3.009], [2.6, 7.887, 1.559], [8.544, 8.333, 8.051], [1.115, 9.739, 9.404], [5.886, 2.209, 4.3], [5.582, 3.536, 0.511], [10.6, 5.388, 0.102]], "Ta": [[6.672, 7.995, 8.212], [1.296, 0.827, 6.664], [4.894, 1.824, 11.227]], "Zr": [[6.907, 11.444, 9.655], [10.418, 1.19, 3.727], [9.438, 2.022, 11.343], [0.131, 6.535, 6.263]]}}, "run_times": ["melt and quench on the learned potential PET-MAD-S 1.6 (with VASP's single points, to correct its pressure), 6 runs (98 to 101 atoms): 4,622 to 13,225 s each on 4 vCPUs (AMD EPYC, Intel Xeon).", "r²SCAN+rVV10 relaxation in VASP, 6 runs (98 to 101 atoms): 484 to 2,150 s each on 16 vCPUs (AMD EPYC, Intel Xeon).", "r²SCAN response to a field in VASP, 4 runs (98 to 100 atoms): 3,231 to 4,818 s each on 16 vCPUs (AMD EPYC).", "r²SCAN+rVV10 force constants in VASP, 4 runs (98 to 100 atoms): 894 to 1,394 s each on 16 vCPUs (AMD EPYC, Intel Xeon).", "r²SCAN+rVV10 elastic constants in VASP, 6 runs (98 to 101 atoms): 945 to 2,545 s each on 16 vCPUs (AMD EPYC, Intel Xeon).", "HSE06 levels in VASP, 4 runs (98 to 100 atoms): 424 to 553 s each on 16 vCPUs (AMD EPYC, Intel Xeon).", "r²SCAN optical spectrum in VASP, 4 runs (98 to 100 atoms): 864 to 2,116 s each on 16 vCPUs (AMD EPYC, Intel Xeon).", "r²SCAN response to a field in VASP (again, by damped steps, as the Born charges had missed their sum rule) (100 atoms): 5,344 s on 16 vCPUs (AMD EPYC)."]}